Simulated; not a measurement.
{"formula": "CaBiIrO6", "space_group": "P-31c", "property": "magnetic moments under pressure", "method": {"name": "r²SCAN, from cells of slightly less and more volume with the shape and atoms relaxed, at 0 K", "program": "dft", "known_error": "In our tests of r²SCAN on three strongly magnetic metals, the net moment's fall with pressure was within 12% of the measured one in two of them, but three times too small in YFe₂, and in 29 crystals whose d ln m/d ln V was 1 or more, another meta-GGA found no magnetic order in half, and typically differed by a factor of two in the rest."}, "notes": ["The values leave out spin–orbit coupling.", "The remaining notes are on the crystal's structure and ground state.", "Without a U, r²SCAN can turn an insulating oxide or halide with moments into a metal.", "The magnetic orders were compared without spin–orbit coupling, which is strong on Ir, and can change which is lowest.", "r²SCAN can give a metal moments that are too large, or that the real one lacks, and can choose the wrong order."], "caution": "Some of these results are doubtful; see the notes after them.", "structure": {"cell": {"a": 5.536, "c": 8.996}, "sites": [["Ca", "2c", "1/3", "2/3", 0.25], ["Bi", "2b", 0, 0, 0], ["Ir", "2d", "2/3", "1/3", 0.25], ["O", "12i", 0.0494, 0.3801, 0.6293]], "relaxed_in": "r²SCAN", "starting_structure": "a calculated one from the Alexandria database"}, "values": {"log_moment_slope_with_log_volume": -0.38, "hydrostatic_bulk_modulus_GPa": 89.7}, "ground_state": {"method": "r²SCAN", "program": "dft", "energy_above_hull_meV_per_atom": 101, "magnetic_order": "antiferromagnetic"}, "notes_on_the_results": {"notes": ["With 2% less and more volume (steps of 0.02 in ln V), and the shape and atoms relaxed, in the same magnetic order, the pressure changes by +1.87 and −1.71 GPa, which is a bulk modulus of 89.7 GPa. Each 1% of volume changes a by 0.16% and c by 0.69%.", "The integral of the spin density's size, which is 0.22 μB per atom, changes by +0.60% when squeezed and by −0.94% when stretched, so d ln m/d ln V is −0.38.", "Its elastic constants didn't settle whether the structure is mechanically stable, and these results are for it with its symmetry kept.", "The remaining notes are on the crystal's structure and ground state.", "In its magnetic order, a distortion shifts atoms by up to 0.01 Å, which is averaged out in the structure that is given."]}, "run_times": {"this_property": ["r²SCAN relaxation in a fixed cell, 7 runs (36 atoms, 180 k-points, spin-polarised): from 73 s (4 steps) to 5.4 min (5 steps) on 16 vCPUs, summing to 17 min."]}}